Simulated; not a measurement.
{"material": "amorphous SiO₂/largely crystalline HfO₂ with an oxide layer of 50% C and 50% Dy", "family": "dipole layers between amorphous silica and largely crystalline hafnia", "design": {"dopant": "Dy", "codopant": "C", "share": 50}, "added_cations_1e14_per_cm2": {"C": 3.63, "Dy": 3.63}, "method": "Learned potentials made this structure. NEP89 quenched the two films, and PET-MAD relaxed them, and then, with every mass set to 25 u, melted the middle of the stack at 5000 K, held it at 3200 K for 4.5 ps, cooled it to 1400 K in 9 ps and then to 100 K, and relaxed it. r²SCAN in our DFT code at 500 eV (PAW, Γ point, dipole correction) then relaxed it for up to 12 steps, towards 0.12 eV/Å. Atoms tagged 0 stayed where the potentials put them, and those tagged 2 moved as one body. The undoped stacks' and crystalline oxides' values were calculated beforehand in our DFT code, with the same PAW files. A threshold shift is the vacuum step of a blank, which is the same stack with a layer of HfO₂, less this stack's. The learned potential is poor for open 4f shells, so it melted Y in place of Dy, and only the DFT relaxation tells the two apart. There Dy is trivalent, with its 4f electrons held in the core, so their levels are left out of the gap. In trials with C alone, no chain of bonds joined the silica to the hafnia in 12 of 16 cells. The shift of such a cell is that of two separate faces with the oxide between them, and not of a bonded gate stack. About half of the carbon was free CO₂.", "check_against_measurements": "This method missed its check: for six elements, differences between mean shifts were 0.32 V off, where 0.25 was allowed and predicting no change gives 0.44. That supports a large change's direction, and not its size. The other quantities are unchecked. No measured shift was compared for C. Measured with Dy alone, in other stacks: about −0.25 V from a 1 nm cap, of which an unknown share reached the interface (Van Elshocht et al., Journal of Vacuum Science and Technology B 27, 209, 2009).", "limits": "There is no silicon channel, gate metal or fixed charge, and the layer was put at the interface by hand. The potentials have no explicit long-range electrostatics. PET-MAD's energies favour large dipoles more than r²SCAN's do, so it probably exaggerates differences between layers. The slab's free faces can set its gap. The melt's height is fixed by an assumed volume for each oxide, which the added thickness mostly repeats.", "note": "This is one small glass. Its step scatters from glass to glass by 0.6 to 1.2 V, depending on the layer, so only the mean of many is a prediction. A state's shares are as our DFT code divides it among the atoms, and another division would give other shares.", "caution": "Some of these results are doubtful; see the notes after them.", "zero_of_the_shifts": "The blank only adds HfO₂ to HfO₂, which should shift nothing, yet its vacuum step lies 0.26 ± 0.05 V from that of the stack with no layer, for an unknown cause. So the zero of these shifts is unsure by about that much, and those from the blank were mostly more negative than the measured ones.", "threshold_shift_of_all_cells_V": {"mean": -0.302, "standard_error": 0.087, "cells": 124, "mean_from_the_stack_with_no_layer": -0.033}, "r2SCAN": {"vacuum_step_hafnia_less_silica_eV": 0.307, "slab_gap_eV": 4.188, "highest_filled_state_shares": {"O": 0.94, "Si": 0.0, "Hf": 0.06, "C": 0.0, "Dy": 0.0}, "lowest_empty_state_shares": {"O": 0.49, "Si": 0.11, "Hf": 0.02, "C": 0.36, "Dy": 0.01}, "threshold_shift_V": -0.761, "largest_force_left_eV_per_angstrom": 0.578, "dopants": {"C": {"effective_coordination_number": 2.69, "oxygen_bond_angstrom": 1.253, "share_of_its_oxygens_on_Si": 0.09, "share_of_its_oxygens_on_Hf": 0.36}, "Dy": {"effective_coordination_number": 5.55, "oxygen_bond_angstrom": 2.261, "share_of_its_oxygens_on_Si": 0.24, "share_of_its_oxygens_on_Hf": 0.62}}, "Si_O_Si_bridges": 44, "oxygens_on_one_Si": 8, "O_O_bonds": 0}, "structure_from_the_learned_potentials": {"cell_angstrom": [10.5, 10.5, 30.0], "elements": "O O Si Si Si O O O Si O O Si O O Si O Si O Si Si O O O O O Si O Si O O O O Si O Si Si O O Si O O O O Si O O O O O O Si O O Si O O O O O O Si O Si O Si Si O O O Si Si O O O O O O O Hf O O Hf O Hf O Hf Hf O Hf O Hf Hf O O Hf O O O Hf O O O O O O Hf O O Hf O O Hf O O Hf O Hf O Hf O Hf Hf Hf O Hf O Hf O O O Hf O O O O O O O O O Hf O O Hf C O Dy O O O O C Dy O O O Dy Dy O O O O C O O C", "tags": "1110001110011001101110100001111000000010001001111010111100111110101110002211112111212211122112112221222112211121111121111221221112121211221111121111111111111111111111", "positions_angstrom": [[5.629, 0.188, 11.027], [9.711, 0.38, 10.849], [0.585, 6.166, 11.114], [5.177, 0.056, 6.914], [10.236, 8.836, 7.3], [8.065, 0.122, 8.613], [2.349, 5.803, 14.349], [3.117, 10.076, 10.337], [6.294, 3.116, 11.293], [1.141, 4.42, 7.694], [4.697, 5.555, 5.733], [0.073, 3.79, 12.972], [6.605, 2.194, 9.977], [2.021, 5.082, 5.329], [1.091, 3.98, 6.127], [1.758, 6.828, 11.991], [4.265, 9.988, 11.532], [6.965, 6.523, 6.877], [9.033, 9.939, 9.746], [4.766, 5.057, 9.466], [1.063, 6.22, 9.55], [5.476, 10.496, 8.477], [8.036, 6.659, 9.293], [4.266, 1.364, 6.515], [8.49, 2.088, 6.884], [3.159, 6.142, 5.859], [2.283, 10.496, 5.543], [5.474, 1.046, 9.693], [0.371, 4.637, 11.596], [1.497, 1.575, 10.661], [4.909, 6.601, 9.938], [9.384, 10.019, 6.504], [2.674, 8.983, 6.057], [4.204, 9.258, 6.635], [2.622, 1.268, 6.527], [8.585, 3.684, 6.54], [8.774, 4.814, 7.721], [2.877, 6.382, 7.446], [2.638, 1.003, 9.664], [6.706, 0.15, 6.308], [2.934, 7.616, 5.175], [1.292, 8.655, 6.889], [0.983, 0.171, 12.96], [8.154, 0.487, 7.035], [1.854, 2.555, 5.949], [8.123, 8.907, 10.588], [3.204, 4.67, 9.352], [7.389, 3.085, 18.293], [5.407, 4.313, 10.757], [9.471, 7.399, 7.107], [2.891, 6.756, 13.162], [7.084, 4.106, 5.95], [6.883, 6.859, 11.668], [0.375, 1.066, 11.761], [3.84, 0.291, 12.855], [4.728, 8.481, 11.722], [10.009, 3.853, 5.694], [5.543, 4.683, 8.097], [3.545, 3.538, 15.254], [9.635, 6.89, 11.345], [8.172, 7.309, 10.764], [4.322, 6.184, 12.572], [2.201, 4.286, 14.888], [2.164, 1.002, 8.087], [5.251, 6.998, 11.487], [2.068, 5.464, 8.51], [10.075, 2.35, 12.386], [4.046, 1.862, 9.681], [6.048, 2.656, 12.756], [8.352, 6.4, 7.739], [6.032, 5.204, 6.623], [10.206, 9.215, 8.88], [9.405, 3.274, 23.18], [1.899, 10.134, 22.561], [2.093, 1.732, 20.987], [9.588, 4.589, 13.948], [1.703, 1.327, 16.801], [2.067, 3.246, 18.96], [3.342, 8.534, 23.01], [9.889, 7.967, 16.126], [7.676, 4.376, 21.035], [6.106, 10.173, 18.526], [9.984, 8.618, 24.825], [5.932, 3.703, 21.856], [1.93, 1.539, 24.486], [3.111, 1.498, 22.823], [3.175, 10.236, 17.285], [5.012, 5.686, 21.94], [0.827, 2.898, 17.443], [4.159, 3.316, 22.976], [8.716, 1.355, 22.976], [8.943, 8.359, 19.696], [7.141, 0.76, 20.033], [6.84, 4.69, 23.721], [6.01, 10.449, 21.86], [4.552, 1.248, 21.186], [9.796, 6.968, 22.939], [7.242, 7.681, 24.751], [5.967, 6.554, 23.8], [1.936, 10.273, 18.978], [9.91, 10.109, 22.685], [1.534, 3.49, 22.687], [2.011, 8.586, 24.64], [9.902, 1.651, 20.962], [3.836, 0.434, 15.43], [0.656, 6.86, 24.4], [1.753, 6.75, 22.701], [6.869, 1.977, 22.388], [5.849, 7.294, 20.854], [0.358, 8.536, 20.685], [1.922, 4.965, 24.709], [0.824, 10.475, 20.675], [10.093, 6.674, 19.228], [9.691, 1.719, 17.342], [8.734, 1.642, 19.197], [4.206, 6.273, 17.094], [8.75, 5.178, 22.941], [4.82, 9.051, 17.449], [0.903, 3.557, 20.736], [5.045, 3.615, 20.059], [1.605, 6.899, 20.523], [3.053, 5.11, 23.001], [0.542, 3.322, 24.381], [8.265, 5.483, 17.398], [8.412, 8.477, 23.346], [9.926, 1.357, 24.668], [2.469, 10.023, 14.187], [10.095, 5.026, 21.19], [7.158, 1.118, 17.359], [7.409, 10.271, 23.344], [3.779, 2.246, 19.657], [9.946, 5.148, 24.721], [7.419, 6.762, 19.58], [5.426, 8.326, 22.563], [7.395, 6.756, 22.319], [4.869, 6.624, 19.129], [3.972, 6.701, 24.061], [4.338, 10.458, 23.248], [4.497, 1.084, 18.228], [5.498, 9.239, 20.198], [8.747, 5.153, 19.451], [3.175, 7.988, 21.086], [2.338, 5.014, 20.932], [0.718, 10.207, 24.274], [8.811, 3.411, 10.425], [3.004, 8.229, 13.758], [10.47, 10.213, 16.932], [7.816, 7.517, 15.473], [8.595, 9.657, 15.549], [1.039, 4.417, 16.11], [9.991, 3.5, 19.067], [8.724, 8.424, 15.69], [6.512, 6.977, 17.44], [8.019, 3.852, 11.2], [2.654, 6.703, 18.669], [1.475, 3.418, 13.714], [4.952, 2.11, 14.644], [9.573, 5.758, 15.749], [6.299, 2.899, 16.324], [9.706, 10.251, 19.112], [7.903, 8.881, 21.246], [7.603, 8.84, 18.134], [3.858, 6.527, 18.275], [1.793, 9.382, 16.028], [9.532, 3.022, 9.638], [6.92, 2.411, 17.3]]}, "structure_after_r2SCAN": {"cell_angstrom": [10.5, 10.5, 30.0], "elements": "O O Si Si Si O O O Si O O Si O O Si O Si O Si Si O O O O O Si O Si O O O O Si O Si Si O O Si O O O O Si O O O O O O Si O O Si O O O O O O Si O Si O Si Si O O O Si Si O O O O O O O Hf O O Hf O Hf O Hf Hf O Hf O Hf Hf O O Hf O O O Hf O O O O O O Hf O O Hf O O Hf O O Hf O Hf O Hf O Hf Hf Hf O Hf O Hf O O O Hf O O O O O O O O O Hf O O Hf C O Dy O O O O C Dy O O O Dy Dy O O O O C O O C", "tags": "1110001110011001101110100001111000000010001001111010111100111110101110002211112111212211122112112221222112211121111121111221221112121211221111121111111111111111111111", "positions_angstrom": [[5.667, 0.324, 11.001], [9.706, 0.387, 10.818], [0.557, 6.139, 11.0], [5.177, 0.056, 6.914], [10.236, 8.836, 7.3], [8.065, 0.122, 8.613], [2.595, 5.766, 14.353], [3.185, 10.123, 10.33], [6.44, 3.16, 11.154], [1.141, 4.42, 7.694], [4.697, 5.555, 5.733], [0.202, 3.803, 12.706], [6.635, 2.26, 9.799], [2.021, 5.082, 5.329], [1.091, 3.98, 6.127], [1.741, 6.548, 11.985], [4.34, 10.048, 11.515], [6.965, 6.523, 6.877], [9.029, 9.938, 9.742], [4.783, 5.093, 9.471], [1.066, 6.316, 9.458], [5.476, 10.496, 8.477], [8.042, 6.661, 9.282], [4.266, 1.364, 6.515], [8.49, 2.088, 6.884], [3.159, 6.142, 5.859], [2.283, 10.496, 5.543], [5.488, 1.114, 9.636], [0.225, 4.57, 11.242], [1.503, 1.594, 10.593], [4.97, 6.648, 9.888], [9.384, 10.019, 6.504], [2.674, 8.983, 6.057], [4.204, 9.258, 6.635], [2.622, 1.268, 6.527], [8.585, 3.684, 6.54], [8.774, 4.814, 7.721], [2.877, 6.382, 7.446], [2.672, 1.031, 9.651], [6.706, 0.15, 6.308], [2.934, 7.616, 5.175], [1.292, 8.655, 6.889], [1.059, 0.124, 12.828], [8.154, 0.487, 7.035], [1.854, 2.555, 5.949], [8.092, 8.918, 10.562], [3.209, 4.722, 9.386], [7.731, 2.598, 17.988], [5.474, 4.344, 10.728], [9.471, 7.399, 7.107], [2.917, 6.753, 13.09], [7.084, 4.106, 5.95], [6.934, 6.838, 11.655], [0.408, 1.042, 11.702], [3.929, 0.386, 12.826], [4.916, 8.576, 11.651], [10.009, 3.853, 5.694], [5.543, 4.683, 8.097], [3.718, 3.275, 14.898], [9.679, 6.96, 11.284], [8.194, 7.325, 10.749], [4.37, 6.258, 12.487], [2.444, 4.162, 14.57], [2.164, 1.002, 8.087], [5.319, 7.057, 11.441], [2.068, 5.464, 8.51], [10.14, 2.33, 12.333], [4.058, 1.916, 9.609], [6.3, 2.635, 12.602], [8.352, 6.4, 7.739], [6.032, 5.204, 6.623], [10.206, 9.215, 8.88], [9.73, 2.706, 22.752], [2.224, 9.567, 22.133], [2.43, 1.171, 20.551], [9.82, 4.609, 13.746], [1.684, 0.893, 15.692], [2.387, 2.55, 18.407], [3.666, 7.967, 22.582], [10.193, 7.617, 16.014], [8.015, 3.768, 20.619], [6.532, 9.65, 18.17], [10.308, 8.051, 24.396], [6.25, 3.117, 21.442], [2.255, 0.972, 24.058], [3.436, 0.93, 22.395], [3.662, 9.573, 16.949], [5.33, 5.114, 21.521], [1.124, 2.353, 16.914], [4.484, 2.749, 22.548], [9.041, 0.788, 22.547], [9.277, 7.786, 19.295], [7.48, 0.234, 19.67], [7.165, 4.123, 23.292], [6.323, 9.9, 21.472], [4.904, 0.746, 20.794], [10.121, 6.401, 22.511], [7.567, 7.114, 24.323], [6.292, 5.987, 23.371], [2.121, 9.881, 18.395], [10.235, 9.542, 22.256], [1.859, 2.923, 22.258], [2.336, 8.018, 24.212], [10.268, 1.148, 20.581], [4.202, 0.093, 15.303], [0.981, 6.293, 23.972], [2.078, 6.182, 22.273], [7.188, 1.413, 22.019], [6.146, 6.725, 20.434], [0.727, 7.984, 20.208], [2.247, 4.398, 24.281], [1.136, 9.943, 20.255], [10.403, 6.087, 18.756], [10.036, 1.16, 17.07], [9.074, 1.153, 18.87], [4.525, 5.725, 16.678], [9.074, 4.61, 22.513], [5.287, 8.424, 17.07], [1.228, 3.01, 20.288], [5.378, 3.083, 19.625], [1.919, 6.324, 20.105], [3.378, 4.543, 22.572], [0.866, 2.755, 23.952], [8.468, 4.965, 17.017], [8.737, 7.91, 22.918], [10.25, 0.79, 24.24], [2.524, 10.096, 14.153], [10.432, 4.484, 20.766], [7.464, 0.665, 17.002], [7.734, 9.704, 22.916], [4.112, 1.72, 19.252], [10.271, 4.581, 24.293], [7.72, 6.225, 19.174], [5.751, 7.758, 22.134], [7.712, 6.19, 21.885], [5.156, 6.068, 18.726], [4.296, 6.134, 23.633], [4.662, 9.891, 22.82], [4.862, 0.459, 17.946], [5.839, 8.696, 19.792], [9.018, 4.587, 19.025], [3.483, 7.444, 20.648], [2.675, 4.427, 20.448], [1.042, 9.64, 23.846], [8.914, 3.392, 10.216], [2.908, 8.306, 13.396], [10.875, 9.678, 16.718], [8.178, 7.165, 15.193], [9.024, 9.286, 15.176], [1.285, 4.027, 15.776], [10.339, 3.018, 18.622], [9.069, 8.071, 15.423], [6.796, 6.484, 17.03], [8.127, 3.923, 10.952], [2.952, 6.165, 18.227], [1.744, 3.599, 13.201], [5.178, 1.857, 14.38], [9.989, 5.46, 15.67], [6.564, 2.477, 16.065], [9.98, 9.731, 18.831], [8.247, 8.322, 20.829], [7.973, 8.319, 17.753], [4.169, 5.969, 17.858], [2.204, 8.884, 15.803], [9.577, 2.858, 9.464], [7.224, 1.95, 16.99]]}, "notes_on_the_results": {"known_limit": "Where our DFT code holds a lanthanide's 4f shell in the core, it uses pslibrary's PAW files with an added f projector. That projector was set by agreement with VASP, so a repeat in VASP isn't wholly independent. "}, "run_times": ["melt and quench of 2 cells with the learned potential PET-MAD, 64 runs (166 atoms): 3,417 to 6,874 s each on 4 vCPUs (AMD EPYC, Intel Xeon).", "r²SCAN relaxation in our DFT code, 124 runs (166 atoms): 164 to 922 s each on 16 vCPUs (AMD EPYC, Intel Xeon).", "HSE06 single point in our DFT code, 4 runs (166 atoms): 474 to 797 s each on 16 vCPUs (AMD EPYC, Intel Xeon)."]}